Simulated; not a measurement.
{"property": "hyperfine couplings of a paramagnetic defect, as ESR and ENDOR would see them", "host": "β-Si₃N₄", "formula": "Si3N4", "defect": "a vacancy of N next to a vacancy of Si", "symbol": "v_N–v_Si", "charge": 1, "spin_S": "1", "lies_on": "site 1 of N's 2 kinds (3 Si at a mean 1.73 Å in the crystal)", "method": "Every coupling is calculated by DFT, and not measured, in the plane-wave PAW program VASP 6.6.1 (a patched build), with the tensors as in Szász, Hornos, Marsman and Gali (Phys. Rev. B 88, 075202). Each is under its method's name: the screened hybrid HSE06; DD-PBE0, an unscreened hybrid with a share of 1/ε∞ = 0.248 of exact exchange (with ε∞ from r²SCAN in our DFT code); the meta-GGA r²SCAN; or the GGA PBEsol. With less exact exchange a trapped carrier tends to spread further. The cell has 168 sites, on r²SCAN's lattice from our DFT code, with the Γ point alone, a cutoff of 400 eV and the PAW files N and Si_GW. The starting structure and the spin came from an earlier search over sites, shapes and spins, in r²SCAN and HSE06 in our DFT code. HSE06 relaxed it at that spin, aiming at forces under 0.05 eV/Å. Each method was then made self-consistent at that one structure and spin, from HSE06's orbitals. The contact term includes VASP's perturbative term for the core's polarisation at N, which VASP finds with a GGA's potential in every method. It leaves out the frozen core's polarisation at Si. No zero-field splitting is given, since this method can't give one for spins on heavier atoms or on separate anions. The calculation is scalar-relativistic, with no spin–orbit coupling, and so has no g shift and no orbital term. It has no vibrations either. Nuclear spins, moments and abundances are from EasySpin's table, after Stone (IAEA INDC(NDS)-0658 and 0650).", "lab_check": "For nuclei other than transition-metal guests' own, the method passed its check against 73 measured couplings of 45 centres: HSE06's median error in a coupling's size was 7%, with 65 within 30%. DD-PBE0's was 7%, r²SCAN's 10% and PBEsol's 19%. HSE06's median error in 16 measured quadrupole couplings' sizes was 8%, and 58 of 71 centres had the point group of their source's model. Signs weren't checked, and many of the measured values were read from abstracts or from others' tables. Another 8 measured centres have no finished calculation.", "known_error": "In tests in HSE06 on a few centres, the largest coupling of the atom with the most spin changed by up to 7% in a cell twice as large (5 centres, in SiC, AlN, Si₃N₄ and HfO₂), by up to 3% with a higher cutoff and finer grids (9 centres), and by under 1% when relaxed further (10). In the first two of those tests, weaker couplings changed by up to 11% and 6%. All of those were at the Γ point. For five more centres in smaller cells of InGaZnO₄, In₂O₃ and ZnO, three of them at a mean-value point, the higher cutoff and finer grids changed none by over 4%. In narrower gaps the spin reaches further, and the errors are larger: for Se⁺ in Si, in PBEsol, 512 sites on a mesh changed the nearest Si's coupling by about 20%, and a weaker one by over a factor of two. Each PAW file was tested on a few small radicals or free ions, against all-electron X2C in PySCF in the same functional, with the coupling's operator by our own code. Each isotope below has VASP's error in a for the worst test with s-like spin, and for the worst with pure p or d spin, whose a comes from polarisation alone, where there was such a test. Those errors are percentages of the all-electron HSE06 value, and a positive one lies on the side away from zero. With p or d spin, much of r²SCAN's and PBEsol's difference from HSE06 in a is this error in the core's treatment, so b and the atoms' spins compare the functionals more fairly. The field gradients weren't tested in that way. Quadrupole couplings of B, Zn, Ga, Ge and In may be somewhat off. Searching 61 defects again, with three times the random moves, found a lower state at 7 of their 183 stable charges (4%).", "definitions": "Couplings are for H = S·A·I, with the state's whole spin S, and include the sign of the isotope's magnetic moment. The isotropic part a is the contact term. The axial part b is half of the dipolar principal value of largest size, so an axial tensor has a + 2b along its axis and a − b across it. At g = 2, 28.0 MHz splits a line by 1 mT. Vzz is the electric field gradient's principal value of largest size, and η is |Vxx − Vyy|/|Vzz|. In the methods other than HSE06, b and Vzz are from the principal values whose axes lie nearest to HSE06's. An atom's spin is the net spin, in electrons, of all the space that is nearer to it than to any other atom, so a vacancy's is shared among its neighbours. The parts by angular momentum are those within its PAW sphere, which misses much of a diffuse orbital and can take in some of a neighbour's. Places are in Å from the defect's middle. They and the axes are in the Cartesian frame of the primitive cell below. A small v is a vacancy.", "structure_in_HSE06": {"in_words": "A 4-fold site of Si is empty. A 3-fold site of N is empty. The two empty sites are 1.73 Å apart.", "atoms_as_element_x_y_z_spin": ["N -0.68 1.52 1.48 0.12", "N -2.06 -0.73 -0.01 0.78", "N -0.90 1.56 -1.60 0.80", "Si 0.42 -2.87 0.00 0.00", "Si 2.87 0.45 0.00 0.00"]}, "spin_on_all_atoms_by_element": {"HSE06": {"N": 1.96, "Si": 0.04}, "DD-PBE0": {"N": 1.96, "Si": 0.04}, "r²SCAN": {"N": 1.97, "Si": 0.03}, "PBEsol": {"N": 1.94, "Si": 0.06}}, "isotopes": {"¹⁴N": {"I": "1", "γ/2π_MHz/T": 3.078, "Q_barn": 0.02044, "natural_abundance_percent": 99.632, "tests_on_radicals": {"with s-like spin": {"all_electron_a_in_HSE06_MHz": 127, "VASP's_error_percent": {"HSE06": 2, "r²SCAN": 13, "PBEsol": 5}}, "with pure p spin": {"all_electron_a_in_HSE06_MHz": 26.2, "VASP's_error_percent": {"HSE06": 6, "r²SCAN": 67, "PBEsol": 22}}, "VASP's_error_in_b_in_HSE06_percent": 3}}, "²⁹Si": {"I": "1/2", "γ/2π_MHz/T": -8.465, "natural_abundance_percent": 4.6832, "tests_on_radicals": {"with s-like spin": {"all_electron_a_in_HSE06_MHz": -416, "VASP's_error_percent": {"HSE06": 1, "r²SCAN": -5, "PBEsol": 2}}, "with pure p spin": {"all_electron_a_in_HSE06_MHz": -145, "VASP's_error_percent": {"HSE06": 3, "r²SCAN": -15, "PBEsol": 8}}, "VASP's_error_in_b_in_HSE06_percent": -1}}}, "about_the_shells": "No symmetry was imposed on the runs. The approximate point group has those of the crystal's operations that keep the nearby atoms within 0.07 Å (0.2 Å in a flexible network, if its bonds match), and the main spins and their couplings within 15%, in HSE06 or on a mesh if one was run. Spins and tensors are averaged over it, since the supercell and its k-point often have less symmetry than the defect. Where they split like nuclei by more than that, the group found is too low. A shell is the nuclei of one element that lie about as far from the defect's middle and whose principal values match within about 5% of the largest, by symmetry or by chance. Its values are their mean, and its place, neighbours and axis are those of one of them. Only the defect's own atoms, those with the most spin and the most strongly coupled are given, and none that lies nearly as close to the defect's image in the next cell. The values are for one frozen structure, whose spin can be gathered on fewer atoms than ESR finds. A real centre that hops or tunnels between like distortions shows their average, and one on another of the host's sites may differ.", "approximate_point_group": "C1", "shells": [{"nucleus": "¹⁴N", "count": 1, "role": "the one with the most spin in HSE06", "place_Å": "-0.90 1.56 -1.60", "neighbours": "2 Si at 1.69 to 1.70 Å", "spin_on_each_atom": {"HSE06": 0.805, "DD-PBE0": 0.806, "r²SCAN": 0.762, "PBEsol": 0.655}, "spin_in_its_sphere_in_HSE06": {"s": 0.025, "p": 0.518}, "isotropic_a_MHz": {"HSE06": 20.7, "DD-PBE0": 20.5, "r²SCAN": 31.3, "PBEsol": 16.4}, "core's_part_of_a_in_HSE06_MHz": -18.5, "axial_b_MHz": {"HSE06": 18.0, "DD-PBE0": 18.1, "r²SCAN": 17.1, "PBEsol": 13.1}, "principal_values_in_HSE06_MHz": [56.7, 3.83, 1.52], "axis_of_b_in_HSE06": "0.60 -0.39 0.70", "quadrupole_coupling_eQVzz/h_MHz": {"HSE06": 5.14, "DD-PBE0": 5.16, "r²SCAN": 4.71, "PBEsol": 3.38}, "η_in_HSE06": 0.57}, {"nucleus": "¹⁴N", "count": 1, "place_Å": "-2.06 -0.73 -0.01", "from_the_nearest_atom_with_the_most_spin_Å": 3.02, "neighbours": "2 Si at 1.71 to 1.72 Å", "spin_on_each_atom": {"HSE06": 0.78, "DD-PBE0": 0.782, "r²SCAN": 0.731, "PBEsol": 0.614}, "spin_in_its_sphere_in_HSE06": {"s": 0.022, "p": 0.508}, "isotropic_a_MHz": {"HSE06": 17.8, "DD-PBE0": 17.6, "r²SCAN": 28.0, "PBEsol": 13.0}, "core's_part_of_a_in_HSE06_MHz": -18.3, "axial_b_MHz": {"HSE06": 18.4, "DD-PBE0": 18.5, "r²SCAN": 17.6, "PBEsol": 14.4}, "principal_values_in_HSE06_MHz": [54.6, -0.87, -0.36], "axis_of_b_in_HSE06": "0.13 0.99 0.01", "quadrupole_coupling_eQVzz/h_MHz": {"HSE06": 4.55, "DD-PBE0": 4.57, "r²SCAN": 4.15, "PBEsol": 3.18}, "η_in_HSE06": 0.55}, {"nucleus": "¹⁴N", "count": 1, "place_Å": "-0.68 1.52 1.48", "from_the_nearest_atom_with_the_most_spin_Å": 3.09, "neighbours": "2 Si at 1.64 Å", "spin_on_each_atom": {"HSE06": 0.12, "DD-PBE0": 0.118, "r²SCAN": 0.167, "PBEsol": 0.223}, "spin_in_its_sphere_in_HSE06": {"s": 0.01, "p": 0.083}, "isotropic_a_MHz": {"HSE06": 12.2, "DD-PBE0": 12.2, "r²SCAN": 16.2, "PBEsol": 15.3}, "core's_part_of_a_in_HSE06_MHz": -2.8, "axial_b_MHz": {"HSE06": 2.45, "DD-PBE0": 2.41, "r²SCAN": 3.17, "PBEsol": 3.32}, "principal_values_in_HSE06_MHz": [17.1, 10.5, 9.12], "axis_of_b_in_HSE06": "0.33 0.46 0.82", "quadrupole_coupling_eQVzz/h_MHz": {"HSE06": -1.02, "DD-PBE0": -1.02, "r²SCAN": -1.07, "PBEsol": -0.96}, "η_in_HSE06": 0.35}, {"nucleus": "²⁹Si", "count": 2, "place_Å": "-2.90 -0.99 -1.47", "from_the_nearest_atom_with_the_most_spin_Å": 3.25, "neighbours": "4 N at 1.71 to 1.74 Å", "spin_on_each_atom": {"HSE06": 0.004, "DD-PBE0": 0.004, "r²SCAN": 0.001, "PBEsol": 0.005}, "spin_in_its_sphere_in_HSE06": {"s": -0.003, "p": -0.006, "d": 0.009}, "isotropic_a_MHz": {"HSE06": 15.1, "DD-PBE0": 15.1, "r²SCAN": 14.9, "PBEsol": 11.1}, "axial_b_MHz": {"HSE06": -0.66, "DD-PBE0": -0.66, "r²SCAN": -0.57, "PBEsol": -0.63}, "principal_values_in_HSE06_MHz": [15.9, 15.7, 13.8], "axis_of_b_in_HSE06": "0.42 -0.39 0.82"}, {"nucleus": "²⁹Si", "count": 1, "place_Å": "-0.91 3.25 -1.42", "from_the_nearest_atom_with_the_most_spin_Å": 1.7, "neighbours": "4 N at 1.70 to 1.75 Å", "spin_on_each_atom": {"HSE06": 0.0, "DD-PBE0": 0.0, "r²SCAN": -0.003, "PBEsol": 0.002}, "spin_in_its_sphere_in_HSE06": {"s": -0.003, "p": -0.007, "d": 0.008}, "isotropic_a_MHz": {"HSE06": 13.9, "DD-PBE0": 13.8, "r²SCAN": 14.0, "PBEsol": 10.0}, "axial_b_MHz": {"HSE06": -0.93, "DD-PBE0": -0.94, "r²SCAN": -0.78, "PBEsol": -0.83}, "principal_values_in_HSE06_MHz": [15.2, 14.4, 12.0], "axis_of_b_in_HSE06": "0.17 0.93 0.32"}, {"nucleus": "²⁹Si", "count": 1, "place_Å": "-0.71 0.50 -2.90", "from_the_nearest_atom_with_the_most_spin_Å": 1.69, "neighbours": "4 N at 1.69 to 1.74 Å", "spin_on_each_atom": {"HSE06": 0.012, "DD-PBE0": 0.013, "r²SCAN": 0.009, "PBEsol": 0.013}, "spin_in_its_sphere_in_HSE06": {"s": -0.003, "p": -0.003, "d": 0.011}, "isotropic_a_MHz": {"HSE06": 12.3, "DD-PBE0": 12.3, "r²SCAN": 13.0, "PBEsol": 9.53}, "axial_b_MHz": {"HSE06": -1.38, "DD-PBE0": -1.39, "r²SCAN": -1.26, "PBEsol": -1.12}, "principal_values_in_HSE06_MHz": [14.2, 13.3, 9.59], "axis_of_b_in_HSE06": "-0.49 0.79 0.37"}, {"nucleus": "¹⁴N", "count": 1, "place_Å": "-1.74 3.67 -2.90", "from_the_nearest_atom_with_the_most_spin_Å": 2.61, "neighbours": "3 Si at 1.73 to 1.75 Å", "spin_on_each_atom": {"HSE06": 0.088, "DD-PBE0": 0.088, "r²SCAN": 0.099, "PBEsol": 0.113}, "spin_in_its_sphere_in_HSE06": {"s": 0.005, "p": 0.064}, "isotropic_a_MHz": {"HSE06": 5.3, "DD-PBE0": 5.3, "r²SCAN": 6.17, "PBEsol": 3.81}, "core's_part_of_a_in_HSE06_MHz": -2.4, "axial_b_MHz": {"HSE06": 2.54, "DD-PBE0": 2.53, "r²SCAN": 2.82, "PBEsol": 2.97}, "principal_values_in_HSE06_MHz": [10.4, 2.78, 2.75], "axis_of_b_in_HSE06": "0.03 0.91 -0.40", "quadrupole_coupling_eQVzz/h_MHz": {"HSE06": -1.94, "DD-PBE0": -1.95, "r²SCAN": -1.8, "PBEsol": -1.54}, "η_in_HSE06": 0.15}, {"nucleus": "¹⁴N", "count": 2, "place_Å": "-3.14 -2.72 -1.47", "from_the_nearest_atom_with_the_most_spin_Å": 4.83, "neighbours": "3 Si at 1.70 to 1.74 Å", "spin_on_each_atom": {"HSE06": 0.046, "DD-PBE0": 0.046, "r²SCAN": 0.05, "PBEsol": 0.053}, "spin_in_its_sphere_in_HSE06": {"s": 0.003, "p": 0.033}, "isotropic_a_MHz": {"HSE06": 3.15, "DD-PBE0": 3.15, "r²SCAN": 3.46, "PBEsol": 2.31}, "core's_part_of_a_in_HSE06_MHz": -1.22, "axial_b_MHz": {"HSE06": 1.35, "DD-PBE0": 1.35, "r²SCAN": 1.45, "PBEsol": 1.42}, "principal_values_in_HSE06_MHz": [5.85, 1.83, 1.76], "axis_of_b_in_HSE06": "0.30 0.59 0.76", "quadrupole_coupling_eQVzz/h_MHz": {"HSE06": -2.22, "DD-PBE0": -2.23, "r²SCAN": -2.16, "PBEsol": -1.97}, "η_in_HSE06": 0.02}], "agreement_between_methods": {"about": "Each is against HSE06. The overlap is 1 − Σ|s − s′|/Σ(|s| + |s′|) over all atoms, and is 1 where their spins are the same. The counts and the mean are over the shells above that have a principal value of 5 MHz or more in HSE06, and the mean is of the changes' sizes, in the principal value whose axis lies nearest to that of HSE06's largest. DD-PBE0 has nearly HSE06's share of exact exchange in this host, so their agreement is little test.", "DD-PBE0": {"overlap_of_the_atoms'_spins": 1.0, "shells_with_the_same_sign_of_a": "8 of 8", "same_strongest_shell": true, "mean_change_in_the_largest_principal_value_percent": 0}, "r²SCAN": {"overlap_of_the_atoms'_spins": 0.95, "shells_with_the_same_sign_of_a": "8 of 8", "same_strongest_shell": true, "mean_change_in_the_largest_principal_value_percent": 12}, "PBEsol": {"overlap_of_the_atoms'_spins": 0.84, "shells_with_the_same_sign_of_a": "8 of 8", "same_strongest_shell": true, "mean_change_in_the_largest_principal_value_percent": 21}}, "host_crystal": {"space_group": "P6_3/m", "primitive_cell_Å": ["0.0000 0.0000 -2.9061", "3.8027 -6.5865 0.0000", "-7.6055 0.0000 0.0000"], "supercell_matrix": [[0, 2, 1], [0, 1, -1], [-4, -1, 0]], "nearest_image_Å": 13.2}, "run_times": ["a rough start in PBEsol or PBEsol+U, an HSE06 relaxation, and the couplings in HSE06 and then in the three other methods, in VASP (166 atoms): 3,607 s on 16 vCPUs (AMD EPYC)."]}